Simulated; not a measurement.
{"material": "amorphous Si₆₁Sr₁₆Al₁₃Ca₁₀ oxide", "family": "silicate glasses and oxynitrides", "design": {"base": "Si", "second": "Al", "second_percent": 13, "third": "Sr", "third_percent": 16, "fourth": "Ca", "fourth_percent": 10, "nitrogen": 0}, "nominal_atomic_percent": {"Al": 4.86, "Ca": 3.74, "O": 62.62, "Si": 22.8, "Sr": 5.98}, "method": "One cell of this glass, which learned potentials quenched from the melt and DFT then relaxed. One cell's values scatter about the glass's. Springs kept the hot anions from pairing. So fast a quench leaves more disorder than a real glass has, and the composition may really crystallise or unmix. VASP then calculated the cells in r²SCAN+rVV10 at one k-point, without spin. A cell counts as relaxed if no force is over 0.15 eV/Å. A learned potential proposes how the ions follow a strain or a field, and directions in which it slides are pinned. That can leave one cell's modulus a fifth too high. The moduli are Voigt's averages, an upper bound. Neighbours are counted within 1.32 times the cation's usual distance to its three nearest anions, and their means are over the cations. The mean bond length averages each kind of bond's median. The formation energy is from the elements' crystals and molecules, whose runs had their own cutoff and k-meshes, with no correction. The electrons' responses are plain r²SCAN's. The spectrum is of independent electrons on a finer mesh, with the empty bands raised by HSE06's shift. Tauc's line is fitted where α is 30,000 to 200,000 per cm, and no gap is given where it ends well below the cells' lowest transitions. The index is at 633 nm, from ε∞ in a finite field, with that spectrum's dispersion.", "check_against_measurements": {"summary": "Against measurements on dense films and bulk glasses of oxides and oxynitrides, this method's mean error, and its root-mean-square error in a change, were: density 1% low and 5% (45 cases); Young's modulus 18% low and 21% (29 cases); index 1% high and 3% (34 cases); dielectric constant κ 3% low and 37% (76 cases); Tauc gap 13% low and 23% (31 cases, and 1 with no value). Over amorphous materials of all sorts, they were 1% high and 2% for 50 bond lengths, and 1% high and 13% for 53 coordination numbers. No formation energy or thermal conductivity was compared.", "properties": {"density": {"bar": "met", "least_change_taken_as_resolved": "12%"}, "Young's modulus": {"bar": "missed, with an error in a change of 21% (23% among films), against a bar of 11% and 64% for predicting no change", "least_change_taken_as_resolved": "26%"}, "refractive index": {"bar": "missed, with an error in a change of 4.1% among films, against a bar of 3.5% and 19% for predicting no change", "least_change_taken_as_resolved": "7%"}, "dielectric constant κ": {"bar": "missed, with an error in a change of 37% (45% among films), against a bar of 15% and 90% for predicting no change", "least_change_taken_as_resolved": "57%"}, "Tauc gap": {"bar": "missed, with an error in a change of 23%, against a bar of 9% and 39% for predicting no change", "least_change_taken_as_resolved": "26%"}, "mean bond length": {"bar": "missed, with an error in a change of 2.7% among films, against a bar of 2% and 22% for predicting no change", "least_change_taken_as_resolved": "4%"}, "mean coordination number": {"bar": "missed, with an error in a change of 13% (15% among films), against a bar of 10% and 69% for predicting no change", "least_change_taken_as_resolved": "17%"}}}, "atoms_in_the_cell": {"Al": 6, "Ca": 3, "O": 64, "Si": 23, "Sr": 6}, "density_g_per_cm3": 2.861, "youngs_modulus_gpa": 68.438, "mean_coordination": 4.632, "mean_bond_length_angstrom": 1.978, "formation_energy_ev_per_atom": -3.134, "static_dielectric_constant": 9.484, "refractive_index": 1.568, "tauc_gap_ev": 6.55, "bulk_modulus_gpa": 29.484, "shear_modulus_gpa": 30.741, "electronic_dielectric_constant": 2.425, "hse06_gap_between_levels_at_gamma_ev": 5.525, "failures": [], "structure_from_the_learned_potential": {"cubic_cell_side_angstrom": 11.359, "positions_angstrom": {"Al": [[0.485, 1.423, 1.197], [5.742, 5.614, 10.624], [2.777, 5.921, 11.027], [4.333, 10.269, 10.002], [7.862, 0.77, 4.238], [3.923, 7.614, 3.803]], "Ca": [[3.639, 3.217, 1.757], [5.935, 9.126, 6.499], [5.743, 10.919, 1.511]], "O": [[4.871, 2.214, 6.274], [1.395, 0.049, 0.504], [7.617, 4.641, 7.376], [3.793, 10.15, 0.322], [7.227, 2.236, 3.581], [5.459, 6.819, 0.448], [6.85, 6.647, 2.624], [10.321, 10.065, 3.146], [7.001, 4.485, 10.536], [10.812, 9.878, 5.7], [9.299, 9.859, 0.704], [9.528, 0.633, 4.819], [0.793, 0.31, 4.222], [3.912, 8.397, 5.351], [5.725, 4.182, 2.512], [2.56, 6.264, 1.322], [2.555, 2.727, 10.555], [7.329, 2.172, 6.303], [3.418, 4.179, 8.445], [9.289, 3.768, 5.554], [7.18, 4.946, 4.545], [7.855, 9.372, 7.467], [7.425, 1.808, 10.367], [4.162, 4.621, 10.948], [5.702, 11.269, 10.473], [8.883, 7.17, 0.412], [2.489, 1.065, 6.835], [10.115, 9.142, 8.711], [1.733, 1.918, 2.379], [10.282, 0.776, 1.564], [9.003, 6.323, 5.868], [1.649, 8.882, 1.073], [10.373, 0.874, 9.531], [0.102, 7.033, 2.082], [6.946, 8.9, 1.133], [9.369, 2.601, 7.866], [7.865, 8.933, 10.06], [2.243, 7.742, 3.399], [5.353, 6.27, 9.075], [6.708, 0.018, 5.385], [5.011, 2.382, 9.638], [2.457, 9.656, 7.039], [4.912, 8.433, 2.589], [3.173, 11.138, 9.043], [3.056, 7.27, 10.03], [7.956, 11.187, 2.653], [6.487, 6.898, 6.571], [5.449, 1.86, 1.581], [9.701, 5.463, 3.503], [8.523, 6.954, 8.399], [1.426, 7.257, 6.104], [1.331, 5.085, 10.47], [0.261, 3.202, 9.095], [2.704, 3.629, 5.831], [9.4, 3.384, 10.404], [0.309, 2.974, 0.408], [3.52, 7.139, 7.494], [7.863, 3.18, 1.228], [2.818, 10.869, 2.639], [3.27, 1.443, 4.368], [4.711, 11.102, 6.803], [6.521, 0.8, 8.123], [4.71, 6.007, 4.078], [4.831, 8.921, 8.99]], "Si": [[1.613, 7.445, 1.949], [3.816, 3.428, 9.76], [10.156, 2.419, 9.281], [6.617, 2.777, 2.235], [7.861, 6.294, 7.088], [6.008, 7.675, 1.676], [3.267, 2.147, 5.87], [3.199, 11.067, 7.432], [6.109, 5.484, 3.462], [10.723, 10.913, 4.522], [8.305, 8.6, 0.212], [4.233, 7.428, 8.947], [6.001, 0.998, 6.543], [7.877, 3.234, 10.957], [2.419, 10.312, 1.14], [2.703, 8.154, 6.432], [9.42, 10.849, 2.009], [1.095, 3.494, 10.474], [6.135, 1.198, 9.627], [8.355, 3.283, 6.793], [2.129, 0.759, 3.463], [8.826, 5.109, 4.739], [8.618, 8.584, 8.638]], "Sr": [[5.017, 4.934, 6.648], [1.473, 5.034, 7.331], [10.087, 5.367, 1.175], [10.953, 7.662, 4.481], [11.248, 10.127, 10.411], [9.403, 11.167, 7.326]]}}, "structure_relaxed_by_dft": {"cubic_cell_side_angstrom": 11.287, "positions_angstrom": {"Al": [[0.492, 1.421, 1.211], [5.752, 5.598, 10.545], [2.803, 5.894, 10.956], [4.29, 10.201, 9.96], [7.773, 0.761, 4.205], [3.892, 7.591, 3.803]], "Ca": [[3.567, 3.287, 1.728], [5.881, 9.09, 6.443], [5.698, 10.885, 1.515]], "O": [[4.821, 2.22, 6.294], [1.357, 0.001, 0.566], [7.549, 4.585, 7.321], [3.774, 10.075, 0.349], [7.117, 2.224, 3.562], [5.452, 6.789, 0.45], [6.831, 6.651, 2.643], [10.258, 10.008, 3.099], [6.998, 4.459, 10.434], [10.735, 9.788, 5.665], [9.283, 9.852, 0.633], [9.429, 0.608, 4.802], [0.771, 0.331, 4.22], [3.846, 8.4, 5.336], [5.674, 4.202, 2.477], [2.587, 6.139, 1.346], [2.579, 2.699, 10.488], [7.28, 2.119, 6.235], [3.374, 4.163, 8.373], [9.251, 3.707, 5.523], [7.138, 4.891, 4.518], [7.815, 9.282, 7.379], [7.418, 1.772, 10.303], [4.18, 4.601, 10.852], [5.652, 11.203, 10.415], [8.821, 7.151, 0.401], [2.419, 1.106, 6.867], [10.051, 9.045, 8.676], [1.771, 1.897, 2.373], [10.199, 0.861, 1.604], [8.955, 6.26, 5.832], [1.677, 8.755, 1.072], [10.391, 0.836, 9.462], [0.103, 6.919, 2.041], [6.919, 8.893, 1.13], [9.292, 2.546, 7.837], [7.763, 8.885, 9.973], [2.21, 7.652, 3.403], [5.331, 6.251, 9.001], [6.585, 11.282, 5.318], [5.019, 2.369, 9.51], [2.343, 9.619, 7.023], [4.875, 8.401, 2.583], [3.045, 11.023, 9.053], [3.061, 7.286, 10.008], [7.895, 11.13, 2.609], [6.434, 6.86, 6.504], [5.372, 1.894, 1.524], [9.652, 5.396, 3.465], [8.461, 6.876, 8.356], [1.361, 7.218, 6.068], [1.37, 5.068, 10.369], [0.294, 3.18, 9.013], [2.665, 3.639, 5.774], [9.387, 3.344, 10.348], [0.348, 2.969, 0.408], [3.45, 7.107, 7.457], [7.814, 3.175, 1.228], [2.805, 10.749, 2.684], [3.262, 1.389, 4.408], [4.63, 11.044, 6.821], [6.524, 0.746, 8.061], [4.686, 6.0, 4.09], [4.807, 8.902, 8.893]], "Si": [[1.615, 7.326, 1.944], [3.823, 3.409, 9.672], [10.134, 2.379, 9.222], [6.541, 2.784, 2.208], [7.797, 6.24, 7.034], [5.992, 7.665, 1.67], [3.219, 2.154, 5.872], [3.113, 11.014, 7.431], [6.075, 5.474, 3.452], [10.641, 10.837, 4.493], [8.276, 8.598, 0.188], [4.209, 7.407, 8.881], [5.938, 0.983, 6.506], [7.856, 3.205, 10.884], [2.405, 10.202, 1.186], [2.629, 8.127, 6.401], [9.369, 10.815, 1.96], [1.125, 3.479, 10.395], [6.128, 1.174, 9.555], [8.296, 3.227, 6.748], [2.127, 0.742, 3.475], [8.783, 5.043, 4.705], [8.548, 8.51, 8.581]], "Sr": [[4.951, 4.903, 6.592], [1.402, 5.031, 7.281], [9.987, 5.301, 1.137], [10.868, 7.604, 4.405], [0.196, 10.028, 10.112], [9.336, 11.095, 7.29]]}}, "run_times": ["melt and quench on the learned potential PET-MAD-S 1.6 (with VASP's single points, to correct its pressure), 6 runs (99 to 104 atoms): 5,470 to 5,700 s each on 4 vCPUs (AMD EPYC).", "r²SCAN+rVV10 relaxation in VASP, 6 runs (99 to 104 atoms): 271 to 753 s each on 16 vCPUs (AMD EPYC, Intel Xeon).", "r²SCAN response to a field in VASP, 4 runs (99 to 104 atoms): 961 to 2,027 s each on 16 vCPUs (AMD EPYC, Intel Xeon).", "r²SCAN+rVV10 force constants in VASP, 4 runs (99 to 104 atoms): 400 to 752 s each on 16 vCPUs (AMD EPYC, Intel Xeon).", "r²SCAN+rVV10 elastic constants in VASP, 6 runs (99 to 104 atoms): 720 to 1,165 s each on 16 vCPUs (AMD EPYC, Intel Xeon).", "HSE06 levels in VASP, 4 runs (99 to 104 atoms): 158 to 287 s each on 16 vCPUs (AMD EPYC, Intel Xeon).", "r²SCAN optical spectrum in VASP, 4 runs (99 to 104 atoms): 430 to 500 s each on 16 vCPUs (Intel Xeon).", "r²SCAN response to a field in VASP (again, by damped steps, as the Born charges had missed their sum rule) (102 atoms): 1,321 s on 16 vCPUs (Intel Xeon)."]}